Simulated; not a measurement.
{"formula": "Bi4TeS5", "space_group": "C2/m", "property": "Seebeck coefficient against doping and temperature", "of": {"carriers": "holes"}, "method": {"name": "Boltzmann equation at a constant relaxation time, on HSE06's bands with spin–orbit coupling, as our own script fitted them to its levels and r²SCAN's", "program": "The DFT code and BoltzTraP2 26.3.1", "known_error": "In our tests on 16 doped crystals with gaps under 1 eV in r²SCAN, it missed 66 measured coefficients by 20 μV/K in the median, and nine in ten by under 70. Our checks add no k-points between the lines that a note describes, so a value can occasionally be off by several times what they show, above all where many bands cross near an edge, as in a supercell."}, "notes": ["The undoped values hang on the gap, and the coefficient above all on the assumption that electrons and holes have the same relaxation time. At 300 K they hold only for a perfect crystal, since a real one's defects can outnumber so few carriers.", "Each mass is that of one parabolic band with as many holes and the same conductivity or Seebeck coefficient. Those are of the holes alone, and count the undoped crystal's own among them.", "The values without an axis are for grains of all orientations side by side. In so low a symmetry the axes are the conductivity's principal ones, which are found anew at each doping and temperature.", "While one sign of carrier conducts, the coefficient depends on how the relaxation time changes with energy, and not on its length. The second set of values has scattering in proportion to the density of states, which in doped crystals missed measurements by more, nearly always falling short, and sometimes had the wrong sign.", "The highest power factor is sought among the dopings of 10¹⁷ to 10²¹ per cm³ that give the coefficient the carriers' own sign, and leave the Fermi level within 0.5 eV of the gap.", "Doping only moves the Fermi level in the static crystal's bands, which is crude at 10²¹ per cm³. Phonon drag and polarons are left out, and whether the crystal can be so doped or so heated isn't calculated.", "The remaining notes are on the crystal's structure and ground state.", "The ground state's two gaps alone don't show whether spin–orbit coupling has inverted the bands.", "Without spin–orbit coupling, the gap in r²SCAN+rVV10 of a compound of Pb, Bi or Po can be far wider than the real one, as it is in PbTe and Bi₂Te₃.", "With spin–orbit coupling a gap in r²SCAN+rVV10 is usually too narrow, unless the bands are inverted, so it needn't be nearer the real one than the gap without."], "caution": "Some of these results are doubtful; see the notes after them.", "structure": {"cell": {"a": 17.809, "b": 4.118, "c": 8.388, "beta": 105.87}, "sites": [["Bi", "4i", 0.186, 0, 0.1182], ["Bi", "4i", 0.4797, 0, 0.7108], ["Te", "2a", 0, 0, 0], ["S", "2c", 0, 0, 0.5], ["S", "4i", 0.338, 0, 0.1209], ["S", "4i", 0.3309, 0, 0.6523]], "relaxed_in": "r²SCAN+rVV10", "starting_structure": "a calculated one from the Alexandria database"}, "values": {"net_doping_per_cm3": [1e+18, 1e+19, 1e+20, 1e+21], "seebeck_coefficient_microvolt_per_K": {"300 K": [483, 297, 143, 38], "600 K": [-78, 338, 224, 81], "900 K": [-143, -49, 248, 120]}, "seebeck_coefficient_with_scattering_by_density_of_states_microvolt_per_K": {"300 K": [346, 164, 56, -26], "600 K": [-257, 126, 125, -1], "900 K": [-221, -208, 73, 29]}, "seebeck_coefficient_by_axis_microvolt_per_K": {"best conducting": {"300 K": [null, 341, 166, 17], "600 K": [-202, 412, 227, 54], "900 K": [-205, -142, 267, 91]}, "second": {"300 K": [null, 258, 112, 62], "600 K": [-114, 270, 212, 109], "900 K": [-228, -93, 229, 148]}, "third": {"300 K": [449, 262, 115, 78], "600 K": [321, 224, 238, 123], "900 K": [363, 260, 217, 159]}}, "conductivity_over_relaxation_time_1e18_per_ohm_m_s": {"300 K": [0.11, 1.0, 8.5, 43], "600 K": [0.41, 0.76, 6.3, 38], "900 K": [2.4, 2.1, 4.8, 31]}, "conductivity_over_relaxation_time_by_axis_1e18_per_ohm_m_s": {"best conducting": {"300 K": [0.14, 1.4, 15, 76], "600 K": [0.59, 1.2, 11, 62], "900 K": [3.6, 2.9, 7.8, 49]}, "second": {"300 K": [0.14, 1.2, 8.1, 35], "600 K": [0.41, 0.78, 5.7, 33], "900 K": [2.8, 2.3, 4.6, 30]}, "third": {"300 K": [0.046, 0.43, 2.8, 19], "600 K": [0.22, 0.31, 2.2, 17], "900 K": [0.9, 1.2, 2.1, 15]}}, "undoped_seebeck_coefficient_microvolt_per_K": {"300 K": -275, "600 K": -181, "900 K": -152}, "undoped_seebeck_coefficient_with_scattering_by_density_of_states_microvolt_per_K": {"300 K": -447, "600 K": -285, "900 K": -221}, "undoped_seebeck_coefficient_by_axis_microvolt_per_K": {"best conducting": {"300 K": -404, "600 K": -271, "900 K": -210}, "second": {"300 K": -403, "600 K": -288, "900 K": -235}, "third": {"300 K": 689, "600 K": 452, "900 K": 368}}, "undoped_conductivity_over_relaxation_time_1e18_per_ohm_m_s": {"300 K": 0.0053, "600 K": 0.45, "900 K": 2.5}, "undoped_conductivity_over_relaxation_time_by_axis_1e18_per_ohm_m_s": {"best conducting": {"300 K": 0.0094, "600 K": 0.69, "900 K": 3.7}, "second": {"300 K": 0.0046, "600 K": 0.47, "900 K": 2.9}, "third": {"300 K": 0.0019, "600 K": 0.18, "900 K": 0.87}}, "undoped_carriers_of_each_sign_per_cm3": {"300 K": 1.4e+16, "600 K": 1.7e+18, "900 K": 1.2e+19}, "fermi_level_below_the_valence_band_top_eV": {"300 K": [-0.06, 0.0, 0.08, 0.24], "600 K": [-0.18, -0.1, 0.03, 0.21], "900 K": [-0.22, -0.19, -0.05, 0.17]}, "conductivity_mass_in_electron_masses": {"300 K": [0.26, 0.27, 0.33, 0.65], "600 K": [0.4, 0.41, 0.45, 0.75], "900 K": [0.59, 0.59, 0.62, 0.91]}, "seebeck_mass_in_electron_masses": {"300 K": [0.93, 0.99, 1.2, 1.3], "600 K": [1.2, 1.2, 1.3, 1.4], "900 K": [1.4, 1.4, 1.4, 1.5]}, "highest_power_factor_over_relaxation_time_1e10_W_per_m_K2_s": {"300 K": 17, "600 K": 35, "900 K": 49}, "doping_at_that_power_factor_per_cm3": {"300 K": 1e+20, "600 K": 2e+20, "900 K": 5e+20}, "seebeck_coefficient_at_that_power_factor_microvolt_per_K": {"300 K": 141, "600 K": 166, "900 K": 165}, "gap_of_these_bands_eV": 0.33}, "ground_state": {"method": "r²SCAN+rVV10", "program": "dft", "energy_above_hull_meV_per_atom": 134, "magnetic_order": "none"}, "notes_on_the_results": {"notes": ["The bands are r²SCAN's, corrected by a fit to HSE06's own levels at 37 k-points. Near the edges the fit misses a point that is left out of it by about 4 meV, on average.", "The bands have a gap of 0.33 eV, against a gap of 0.19 eV in r²SCAN with spin–orbit coupling. HSE06 was made self-consistent on a thin k-mesh, which can widen a narrow gap by about 0.05 eV.", "Within 0.3 eV of their top, the valence bands have maxima at the zone-boundary point k = (1, 0, 0) (one valley), at Γ (one valley, 0.01 eV lower), at the zone-boundary point k = (0.5, 0.5, 0) (one valley, 0.18 eV lower), at the zone-boundary point k = (1, 0, 0) (one valley, 0.18 eV lower) and further off at other points. Here k is in the reciprocal axes of the conventional cell. Valleys with a barrier of under 15 meV between them count as one. Where two bands cross, the interpolation can make the crossing look like a valley.", "The sums count the calculated bands' states within 1.2 eV of the band edges, with BoltzTraP2's limit on the Fermi function's argument (fd._FD_XMAX) set to 60. For the second set, our script finds the mean squared velocity at each energy in bins of 0.005 meV, on up to eight randomly shifted k-meshes.", "BoltzTraP2 interpolated the bands from 1,461 k-points that symmetry leaves distinct, and misses further points near the edges by about 1 meV. The crystal's lattice planes lie up to 8.6 Å apart, so each k-point near a band edge was put on a line of 12 across the zone, at right angles to those planes. As a check, the sums were repeated with lines of half as many, and with a Fourier series that is smoother from one line to the next, each time with other random shifts. That changes the given tables of Seebeck coefficients and conductivities by 5% or less, with a coefficient's size taken as at least 86 μV/K and at most 500. Any that it changes by over 5%, or doesn't give, is null, as is an axis's coefficient wherever its conductivity is. So is any mass or power factor that rests on one, or itself changes by over 10%, or whose best doping isn't settled.", "The undoped crystal's own electrons and holes change the coefficient by 10 μV/K or more up to 10¹⁹ per cm³ at 600 K and up to 10²⁰ at 900 K, and the second set's often at heavier doping and lower temperature too. Those values, of which some even have their sign reversed, hang on the gap, and on giving electrons and holes the same relaxation time."]}, "run_times": {"this_property": ["r²SCAN single point, 2 runs (10 atoms): 9 s (36 k-points) and 11 s (135 k-points) on 4 vCPUs (Intel Xeon).", "r²SCAN single point with band energies, 2 runs (10 atoms, 96 k-points): 11 s (bands at 66 k-points) and 29 s (bands at 157 k-points) on 4 vCPUs (AMD EPYC 9R45).", "r²SCAN+SOC single point with band energies, 10 runs (10 atoms, 80 k-points): from 12 s (bands at 11 k-points) to 47 s (bands at 111 k-points) on 16 vCPUs (AMD EPYC), summing to 5.0 min.", "Gaussian-process model of a hybrid's correction to the bands, 3 runs: 2 s each on 4 vCPUs (AMD EPYC), summing to 6 s.", "HSE06+SOC single point with band energies, 2 runs (10 atoms, 15 k-points, light settings): 97 s (bands at 13 k-points) and 1.9 min (bands at 18 k-points) on 16 vCPUs (AMD EPYC).", "r²SCAN+SOC single point with band energies, 7 runs (10 atoms, 80 k-points): from 69 s to 1.9 min (both of those: bands at 129 k-points) on 16 vCPUs (Intel Xeon), summing to 10 min.", "BoltzTraP2, band interpolation and Boltzmann transport, 3 runs (10 atoms, 8 bands): from 32 s to 79 s (both of those: 1,461 irreducible k-points) on 4 vCPUs (Intel Xeon), summing to 2.9 min.", "BoltzTraP2, band interpolation and search for valleys (10 atoms, 8 bands, 566 irreducible k-points): 21 s on 4 vCPUs (Intel Xeon).", "Together these used 5.3 vCPU-hours."]}}